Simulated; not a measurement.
{"formula": "Hf3TiCr8", "space_group": "P3m1", "property": "electric field gradients and quadrupole couplings", "method": {"name": "r²SCAN", "program": "dft", "known_error": "In our tests on 74 crystals, none a known magnet or with a U, 83 quadrupole couplings lay typically 10% from the measured ones, but small ones can be far off, and in four salts with nearly degenerate d orbitals Fe's Mössbauer splittings were mostly 1.6 to 3 times too large."}, "notes": ["The gradients are for atoms at rest. Vzz is the tensor's principal value of largest size. A coupling is the size of eQVzz/h, for the isotope's tabulated quadrupole moment Q (Stone, IAEA, INDC(NDS)-0833, 2021). A site's number counts its element's sites in the structure's order.", "Spin–orbit coupling is left out, which can move the gradients at and beside Hf. In our tests it moved some heavy elements' by next to nothing, and Bi's in Bi₂Se₃ by over half.", "The remaining notes are on the crystal's structure and ground state.", "r²SCAN puts the magnetic metals Cr, Fe and Co too low in energy beside many of their compounds, so one that has been made can seem unstable, most of all where that element is among its competing phases.", "r²SCAN can give a metal moments that are too large, or that the real one lacks, and can choose the wrong order."], "caution": "The crystal's structure or ground state is in some doubt; see the notes after the results.", "values": {"sites": {"Hf1": {"Vzz_1e21_V_per_m2": 4.1, "asymmetry": 0.03, "isotope": "177Hf", "quadrupole_coupling_size_MHz": 334, "highest_NQR_line_MHz": 71.5}, "Hf2": {"Vzz_1e21_V_per_m2": 2.84, "asymmetry": 0.02, "isotope": "177Hf", "quadrupole_coupling_size_MHz": 231, "highest_NQR_line_MHz": 49.5}, "Hf3": {"Vzz_1e21_V_per_m2": 3.66, "asymmetry": 0.04, "isotope": "177Hf", "quadrupole_coupling_size_MHz": 298, "highest_NQR_line_MHz": 63.9}, "Ti": {"Vzz_1e21_V_per_m2": 0.37, "asymmetry": 0.37, "Vzz_axis": "along c (towards a neighbouring Hf)", "isotope": "49Ti", "quadrupole_coupling_size_MHz": 2.2, "highest_NQR_line_MHz": 0.466}, "Cr1": {"Vzz_1e21_V_per_m2": -1.35, "asymmetry": 0.1, "isotope": "53Cr", "quadrupole_coupling_size_MHz": 4.9, "highest_NQR_line_MHz": 2.45}, "Cr2": {"Vzz_1e21_V_per_m2": -0.93, "asymmetry": 0.23, "isotope": "53Cr", "quadrupole_coupling_size_MHz": 3.37, "highest_NQR_line_MHz": 1.7}, "Cr3": {"Vzz_1e21_V_per_m2": 0.95, "asymmetry": 0.59, "isotope": "53Cr", "quadrupole_coupling_size_MHz": 3.44, "highest_NQR_line_MHz": 1.82}, "Cr4": {"Vzz_1e21_V_per_m2": -1.12, "asymmetry": 0.53, "isotope": "53Cr", "quadrupole_coupling_size_MHz": 4.07, "highest_NQR_line_MHz": 2.13}}}, "structure": {"cell": {"a": 5.011, "c": 8.03}, "sites": [["Hf", "1a", 0, 0, 0], ["Hf", "1a", 0, 0, 0.381], ["Hf", "1b", "1/3", "2/3", 0.5071], ["Ti", "1b", "1/3", "2/3", 0.8824], ["Cr", "1c", "2/3", "1/3", 0.4431], ["Cr", "1c", "2/3", "1/3", 0.9417], ["Cr", "3d", 0.4969, 0.5031, 0.1884], ["Cr", "3d", 0.8357, 0.1643, 0.6959]], "relaxed_in": "r²SCAN", "starting_structure": "a calculated one from the Alexandria database"}, "ground_state": {"method": "r²SCAN", "program": "dft", "energy_above_hull_meV_per_atom": 115, "magnetic_order": "antiferromagnetic"}, "notes_on_the_results": {"notes": ["At Hf1, Hf2, Hf3, Cr1, Cr2, Cr3 and Cr4, a coarser mesh of k-points may change the gradient by up to a quarter, or by 0.04 × 10²¹ V/m² where it is small.", "The gradients are those of the magnetic state, whose order, uneven filling of the orbitals or slight distortion can give a site a gradient or an asymmetry that the structure's symmetry forbids. Where it makes a site's atoms differ, the largest is given. Vzz runs from −0.87 to +0.95 at Cr3 and from −1.12 to −1.05 at Cr4. An NQR line leaves out the hyperfine field of that order, which would split it.", "The remaining notes are on the crystal's structure and ground state.", "In its magnetic order, a distortion strains the crystal by up to 0.4%, which is averaged out in the structure that is given."]}, "run_times": {"this_property": ["r²SCAN single point with electric field gradients, 2 runs (24 atoms, spin-polarised): 15 min (240 k-points) and 46 min (540 k-points) on 16 vCPUs (Intel Xeon)."]}}